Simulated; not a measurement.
{"formula": "C13H11N3O2", "space_group": "P-1", "property": "effective masses", "method": {"name": "r²SCAN+rVV10 without spin–orbit coupling or phonons, as the bare bands' conductivity masses, averaged over each edge's carriers at 300 K", "program": "The DFT code and BoltzTraP2 26.3.1"}, "notes": ["A carrier's mass is the harmonic mean over directions.", "The distance to the next band is the least at one k-point, among the states within 0.1 eV of the edge.", "Coordinates of k are in the reciprocal axes of the conventional cell.", "The remaining notes are on the crystal's structure and ground state.", "In a crystal of molecules, the gap in r²SCAN+rVV10 was typically 35 to 45% narrower than by G₀W₀ in our tests."], "values": {"electron_mass_mₑ": 3.2, "electron_masses_by_direction_mₑ": {"at 20° from c": 1.8, "at 7° from a": 2.9, "at 2° from the normal to the ac plane": 26}, "electron_density_of_states_mass_mₑ": 3.8, "effective_density_of_conduction_states_at_300_K_per_cm3": 1.8e+20, "conduction_bottom_at": "zone-boundary point k = (0, 0.5, 0.5)", "distance_to_the_next_conduction_band_eV": 0.41, "hole_mass_mₑ": 4.9, "hole_masses_by_direction_mₑ": {"at 3° from the normal to the bc plane": 2.9, "at 10° from the normal to the ab plane": 4.5, "along b": 20}, "hole_density_of_states_mass_mₑ": 5.0, "effective_density_of_valence_states_at_300_K_per_cm3": 2.8e+20, "valence_top_at": "zone-boundary point k = (0.5, 0, 0)", "distance_to_the_next_valence_band_eV": 0.27}, "structure": {"cell": {"a": 7.524, "b": 8.512, "c": 9.322, "alpha": 67.9, "beta": 76.64, "gamma": 86.52}, "sites": [["C", "2i", 0.0385, 0.0652, 0.2028], ["C", "2i", 0.0494, 0.219, 0.6089], ["C", "2i", 0.0713, 0.0378, 0.6574], ["C", "2i", 0.1603, 0.996, 0.1049], ["C", "2i", 0.1631, 0.816, 0.1569], ["C", "2i", 0.2096, 0.9626, 0.5635], ["C", "2i", 0.2694, 0.0988, 0.9581], ["C", "2i", 0.2769, 0.7467, 0.0514], ["C", "2i", 0.2778, 0.569, 0.0908], ["C", "2i", 0.3385, 0.5242, 0.6823], ["C", "2i", 0.3473, 0.7035, 0.5634], ["C", "2i", 0.38, 0.0278, 0.8602], ["C", "2i", 0.3837, 0.8515, 0.907], ["H", "2i", 0.0308, 0.2017, 0.1656], ["H", "2i", 0.1123, 0.449, 0.4246], ["H", "2i", 0.2018, 0.4681, 0.7118], ["H", "2i", 0.217, 0.2742, 0.3914], ["H", "2i", 0.2642, 0.2351, 0.9254], ["H", "2i", 0.3105, 0.7105, 0.4543], ["H", "2i", 0.3726, 0.5214, 0.7908], ["H", "2i", 0.4358, 0.447, 0.6333], ["H", "2i", 0.4656, 0.1052, 0.7476], ["H", "2i", 0.4721, 0.7952, 0.8312], ["H", "2i", 0.481, 0.7654, 0.5333], ["O", "2i", 0.2136, 0.7947, 0.6382], ["O", "2i", 0.3107, 0.0404, 0.4353], ["N", "2i", 0.0642, 0.7125, 0.2985], ["N", "2i", 0.1447, 0.3247, 0.4686], ["N", "2i", 0.2794, 0.4245, 0.1183]], "relaxed_in": "r²SCAN+rVV10", "starting_structure": "a measured one from the Crystallography Open Database"}, "ground_state": {"method": "r²SCAN+rVV10", "program": "dft", "energy_above_hull_meV_per_atom": 202, "magnetic_order": "none"}, "notes_on_the_results": {"notes": ["The remaining notes are on the crystal's structure and ground state.", "Its volume ends 7% smaller than in the measured structure from which it began. The calculation leaves out thermal and zero-point expansion."], "on_the_method": {"known_error": "We have no test on crystals of molecules or on bands as narrow as its electrons' and holes', whose masses depend strongly on the functional, and whose real carriers often hop as small polarons."}}, "run_times": {"this_property": ["r²SCAN+rVV10 single point with band energies, 5 runs (58 atoms, 18 k-points): from 27 s (bands at 58 k-points) to 38 s (bands at 297 k-points) on 16 vCPUs, summing to 2.8 min.", "BoltzTraP2, band interpolation and Boltzmann transport (58 atoms, 4 bands, 403 irreducible k-points): 4 s on 4 vCPUs (Intel Xeon).", "Together these used 44 vCPU-minutes."]}}